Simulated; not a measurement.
{"formula": "Mn0.75Ta0.25CoGe", "space_group": "Pnma", "property": "random alloy", "of": {"alloy": "Mn1-xTaxCoGe", "x": 0.25}, "method": {"name": "r²SCAN on a special quasirandom cell of 60 atoms, at 0 K and without the entropy of mixing", "program": "The DFT code, and icet 4.0 for the arrangement", "known_error": "We have no test on such alloys, and in our tests on eight alloys of two metals, the mixing energy missed the measured or fitted one by 17 meV per atom on average, and by 48 in Cu–Au."}, "notes": ["The cell's spins were started in the ferromagnetic order that was found for MnCoGe. No other start was tried, so a lower state may exist, and a real alloy's spins may be disordered. The mixing energy is taken from each end member's own lowest state, which for TaCoGe has no moments.", "In our tests on metals, r²SCAN made strong magnets' moments 14% too large on average, and gave moments to many that have no magnetic order, which can also shift a mixing energy.", "r²SCAN puts the magnetic metals Cr, Fe and Co too low in energy beside many of their compounds, so one that has been made can seem unstable, most of all where that element is among its competing phases. In our tests, the formation energies of CoSb, Co₂P, Zr₂Co, HfCo₂, FeGe, FeSi and Cr₃Si lay about 0.1 to 0.2 eV per atom above measured ones, but those of Pt's alloys with Cr or Fe (CrPt₃, FePt, FePt₃ and Fe₃Pt) lay about as far below."], "values": {"mixing_energy_meV_per_atom": 23.3, "interaction_parameter_eV_per_shared_site": 0.374, "formation_energy_eV_per_atom": -0.233, "net_spin_moment_μB_per_atom": 1.17, "mean_sizes_of_spin_moments_in_atomic_spheres_μB": {"Mn": 3.65, "Co": 0.92, "Ge": 0.06}, "density_g_per_cm3": 8.98, "volume_Å3_per_atom": 13.43, "volume_above_vegards_law_percent": 1.9}, "structure": {"cell": {"a": 6.018, "b": 3.902, "c": 6.864}, "sites": [[{"Mn": 0.75, "Ta": 0.25}, "4c", 0.0058, 0.25, 0.1967], ["Co", "4c", 0.1591, 0.25, 0.5575], ["Ge", "4c", 0.2728, 0.25, 0.8853]], "relaxed_in": "r²SCAN", "starting_structure": "one between the relaxed MnCoGe and TaCoGe, both begun in the structure of MnCoGe, which is a calculated one from the Materials Project"}, "ground_state": {"method": "r²SCAN", "program": "dft", "energy_above_hull_meV_per_atom": 67}, "notes_on_the_results": {"notes": ["Among measured and predicted phases the hull is of MnCoGe (Ima2) and TaCoGe (F-43m), and lies 44 meV per atom below the end members in this structure, from which the mixing energy is taken.", "The mixing energy takes the end members on the cell's own k-points, and would be 23.3 meV per atom with them on their usual meshes. In our tests on small cells of metals, the k-points left errors of up to 4 meV per atom in the mixing energy.", "The structure is the supercell's average, in MnCoGe's symmetry, and the atoms lie up to 0.12 Å from its sites. A learned potential took the relaxation's first steps, and DFT finished it.", "The formation energy is relative to antiferromagnetic δ-Mn (lower in r²SCAN than its usual form), bcc Ta, ferromagnetic fcc Co (lower in r²SCAN than its usual form) and diamond Ge."]}, "run_times": {"this_property": ["r²SCAN single point, 14 runs (spin-polarised): from 12 s (12 atoms, 60 k-points) to 1.9 min (24 atoms, 288 k-points) on 4 vCPUs, summing to 12 min.", "r²SCAN relaxation, 2 runs (12 atoms, 240 k-points, spin-polarised): 68 s (8 steps) and 1.8 min (6 steps) on 4 vCPUs (Intel Xeon).", "r²SCAN relaxation, 2 runs (24 atoms, 120 k-points, spin-polarised, 7 steps): 5 s each on one H100 GPU.", "r²SCAN single point, 5 runs (spin-polarised, light settings): from 1.7 min (12 atoms, 280 k-points) to 5.8 min (24 atoms, 160 k-points) on 4 vCPUs, summing to 15 min.", "r²SCAN single point, 2 runs (spin-polarised, light settings): 71 s (12 atoms, 280 k-points) and 3.3 min (24 atoms, 160 k-points) on 16 vCPUs (AMD EPYC).", "r²SCAN single point, with its SCF unconverged (12 atoms, 280 k-points, spin-polarised, light settings): 3.5 min on 4 vCPUs (AMD EPYC 9R45).", "r²SCAN single point with band energies, 2 runs (12 atoms, 540 k-points, spin-polarised): 18 s (bands at 7 k-points) and 26 s (bands at 256 k-points) on 16 vCPUs (AMD EPYC).", "r²SCAN single point with band energies (12 atoms, 540 k-points, bands at 9 k-points, spin-polarised): 36 s on 4 vCPUs (AMD EPYC 9R45).", "The learned potential PET-OMat, first guess at the structure, which DFT may not use (12 atoms): 13 s on 4 vCPUs (AMD EPYC).", "r²SCAN single point, 5 runs (12 atoms): from 20 s (280 k-points, light settings) to 34 s (540 k-points) on 4 vCPUs (Intel Xeon), summing to 2.1 min.", "r²SCAN single point, 11 runs: from 13 s (12 atoms, 280 k-points, spin-polarised, light settings) to 13 min (60 atoms, 120 k-points, spin-polarised) on 16 vCPUs, summing to 19 min.", "r²SCAN relaxation, 4 runs: from 8 s (12 atoms, 224 k-points, 6 steps) to 5.9 min (60 atoms, 48 k-points, spin-polarised, 7 steps) on 16 vCPUs, summing to 6.7 min.", "r²SCAN relaxation (12 atoms, 90 k-points, 2 steps): 10 s on 4 vCPUs (Intel Xeon).", "r²SCAN single point with band energies, 2 runs (12 atoms, 280 k-points): 10 s (bands at 246 k-points) and 19 s (bands at 741 k-points) on 16 vCPUs.", "r²SCAN single point with band energies, 2 runs (12 atoms, 280 k-points): 27 s (bands at 10 k-points) and 42 s (bands at 21 k-points) on 4 vCPUs (Intel Xeon).", "The learned potential PET-OMat, relaxations of the shaken end members, with the choice of their supercell (60 atoms): 21 s on 4 vCPUs (AMD EPYC).", "icet and the learned potential PET-OMat, search for a special quasirandom structure, and its relaxation to start DFT from (60 atoms): 28 s on 4 vCPUs (AMD EPYC).", "Together these used 11 vCPU-hours and 10 s of an H100.", "Its runs, timed or not, include those on its pure end members."]}}